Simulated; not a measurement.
{"formula": "Mn3Pt", "space_group": "P6_3/mmc", "property": "a calculation that gave no result", "of": {"calculation": "magnetocrystalline anisotropy", "settings": {"functional": "r2SCAN", "self-consistent": false}}, "method": {"name": "magnetocrystalline anisotropy, for the crystal as relaxed in r²SCAN", "program": "dft"}, "notes": ["The remaining notes are on the crystal's structure and ground state.", "r²SCAN can give a metal moments that are too large, or that the real one lacks, and can choose the wrong order.", "r²SCAN's large moments on Mn made several metals' volumes over 5% too large in our tests."], "caution": "The crystal's structure or ground state is in some doubt; see the notes after the results.", "structure": {"cell": {"a": 5.465, "c": 4.5}, "sites": [["Mn", "6h", 0.831, 0.662, 0.25], ["Pt", "2c", "1/3", "2/3", 0.25]], "relaxed_in": "r²SCAN", "starting_structure": "a calculated one from the Materials Project"}, "ground_state": {"method": "r²SCAN", "program": "dft", "energy_above_hull_meV_per_atom": 24, "magnetic_order": "ferrimagnetic"}, "notes_on_the_results": {"notes": ["The anisotropy is not settled, since the spins' response to spin–orbit coupling comes out unstable. An unstable response may be the method's fault, or the calculated collinear order may be no minimum.", "The remaining notes are on the crystal's structure and ground state.", "The crystal lies 24 meV per atom above another structure of this formula, one built by analogy with a form of Ni₃Pt, in space group I4/mmm.", "Another structure of this formula, one from the Materials Project in space group P-4m2, lies 12 meV per atom below the crystal.", "A non-collinear magnetic order, of which none was calculated, is likely to be lower.", "In its magnetic order, a distortion shifts atoms by up to 0.03 Å, which is averaged out in the structure that is given."]}, "run_times": {"this_calculation": ["r²SCAN single point with force-theorem magnetic anisotropy, stopped by an error, 3 runs (8 atoms, 441 k-points, spin-polarised): 37 to 74 s each on 16 vCPUs (AMD EPYC), summing to 2.6 min."]}}